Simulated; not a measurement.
{"formula": "CuInO2", "space_group": "P6_3/mmc", "property": "point defect", "of": {"defect": "Sn on In's site"}, "method": {"name": "r²SCAN supercell at one k-point, searched from several starting structures in PBEsol, corrected for its size, and set against HSE06's band edges", "program": "VASP 6.6.1, with our DFT code for the band edges and the permittivity, and pydefect 0.10.1 for the correction"}, "notes": ["Charges from +1 to −1 were calculated, in a supercell of 72 atoms whose images lie 9.9 Å apart. There, at one mean-value k-point, away from Γ, VASP relaxed nine defect structures with PBEsol, and then, with r²SCAN, the best at each charge that the defect held. A relaxation stops, often at its first step in the second functional, once it is predicted to gain under 4 meV more in the first or 8 meV in the second, and that gain is counted. One that runs out of steps may have up to 50 meV left. The size correction (after Kumagai and Oba) uses a static permittivity of 6.7 to 9.0 by axis.", "Only the nearest neighbours are listed, so longer bonds may be left out.", "The remaining notes are on the crystal's structure and ground state.", "r²SCAN binds monovalent Cu in oxides too weakly against divalent Cu and the metal, by about 0.1 eV for each Cu atom in our test against measurement. So it makes Cu₂O unstable against CuO and Cu, though the real one is stable.", "r²SCAN puts Cu's and Ag's filled d levels too high, so such a compound's gap is typically 0.8 to 1.5 eV too narrow, and can close."], "caution": "Some of these results are doubtful; see the notes after them.", "values": {"host_band_gap_eV": 1.68, "stable_charges": [1, 0], "transition_levels": [{"charges": "+1/0", "above_valence_band_eV": 1.58, "below_conduction_band_eV": 0.1, "kind": "shallow donor"}], "formation_energy_with_fermi_level_at_valence_band_top_eV": {"+1": -0.4, "0": 1.19}, "formation_energy_with_fermi_level_in_mid_gap_eV": 0.45, "growth_for_these_energies": {"favours_the_defect": "most", "chemical_potentials_from_elements_at_0_K_eV": {"Sn": -2.52, "In": -2.31}, "in_equilibrium_with": ["the phases into which the crystal would decompose, in its place", "elemental Cu", "solid CuO from the Materials Project", "solid In₂O₃ from the Materials Project", "solid SnO₂ from the Materials Project"]}}, "structure": {"cell": {"a": 3.307, "c": 11.545}, "sites": [["Cu", "2c", "1/3", "2/3", 0.25], ["In", "2a", 0, 0, 0], ["O", "4f", "1/3", "2/3", 0.0916]], "relaxed_in": "r²SCAN", "starting_structure": "a calculated one from the Open Quantum Materials Database"}, "ground_state": {"method": "r²SCAN", "program": "our DFT code", "energy_above_hull_meV_per_atom": 21, "magnetic_order": "none"}, "notes_on_the_results": {"notes": ["Aligned by the mean electrostatic potential, HSE06's valence-band top lies 0.79 eV below r²SCAN's, and its conduction-band bottom 0.20 eV above r²SCAN's, whose gap is 0.69 eV with the supercell's settings. Unless it is said below, a deep level stays put while those edges move, so its depth changes by that edge's shift.", "The level (+1/0) is shallow: no deeper state of its electron was found by a search that began in PBEsol, and a hydrogen-like model with a calculated band mass of 0.5 free-electron masses binds it by roughly 0.1 eV.", "At a charge of +1, it has 6 O at 2.09 Å, where In had 6 O at 2.18 Å.", "These energies put the crystal 21 meV per atom above its competing phases of other formulas, which is within the functional's error, so it is taken as level with them, which narrows the chemical potentials' range or fixes them.", "At a charge of −1 the extra electrons spread widely from each of the search's usual starting structures that settled in PBEsol, whose conduction band lies too low. So three distorted starting structures were relaxed again at a k-point where that band lies 1.09 eV higher. None gave a settled structure with those electrons localised in the gap. A DX centre isn't ruled out.", "O₂ is taken as no richer than at 1000 K and 1 bar, and all else is at 0 K. With the Fermi level less than 0.40 eV above the valence-band top its energy is below zero, so it would form until it had pushed the Fermi level back."], "on_the_method": {"known_error": "Twenty donors' levels were 0.15 eV from measured ones on average, but the seven deeper than 0.1 eV were 0.4 off and the worst 1.4; formation energies were 0.5 eV off for Schottky and Frenkel pairs, nearly all in halides, and a like calculation of neutral oxygen vacancies was 0.8 eV off."}}, "run_times": {"this_property": ["Our DFT code, r²SCAN single point (8 atoms, 98 k-points): 5 s on 4 vCPUs (AMD EPYC).", "Our DFT code, HSE06 single point with band energies (8 atoms, 192 k-points, bands at 2 k-points): 37 s on 16 vCPUs (AMD EPYC).", "Our DFT code, r²SCAN single point with band energies (8 atoms, 243 k-points, bands at 4 k-points): 5 s on 4 vCPUs (AMD EPYC).", "Our DFT code, r²SCAN DFPT Γ-point phonons, permittivity and Born charges with their ground state (8 atoms, 300 k-points, further k-points of its own for the field's response): 36 s on 16 vCPUs (AMD EPYC).", "pydefect, finite-size charge corrections, 8 runs: 2 to 3 s each on 4 vCPUs, summing to 19 s.", "Its runs, timed or not, include those on the perfect crystal, and any on an element, but not those behind its hull of competing phases."]}}